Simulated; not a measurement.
{"guest": "Ti", "face": "C54-TiSi₂(131)", "about": "Ti in place of Si, from the face inwards. That bears on whether it gathers at the face of a growing film of TiSi2, or is buried in it. The face was cut from the crystal with a = 4.81, b = 8.27, c = 8.54 Å, with Si and Ti outermost.", "method": "Plane-wave PAW DFT in VASP 6.6.1, with its usual datasets at 450 eV. rev-vdW-DF2 made the structures, from the proposals of the learned potential PET-MAD. RPBE, BEEF-vdW and r²SCAN+rVV10 are single points on those, with all lengths scaled to each one's own lattice. The face is an ideal one, in a small cell with no other defect, and energies are electronic unless they say otherwise. The slab is Ti20Si40, 9.8 Å thick with its lowest 18 atoms held, in a cell of 0.74 nm² by 23.3 Å. Its k-mesh is 3×2 shifted for structures and 4×4 shifted for energies, which are extrapolated from a Gaussian smearing of 0.2 eV, and have a dipole correction. The slab's runs have no spin, and each state was tested for a magnet from one start in rev-vdW-DF2. Against rev-vdW-DF2's, lengths are +0.7% in RPBE, -0.1% in BEEF-vdW, -0.4% in r²SCAN+rVV10. The guest is counted from solid Ti, and the atom that it replaces from solid Si, which needn't be in equilibrium with this compound.", "search": "One Si atom was replaced in each of 4 of its planes. At each site, PET-MAD relaxed 32 starts up to 1.5 Å off the site, and DFT the lowest one or two that stayed within 2.4 Å of it and left the other atoms on theirs. Any structure in which whole planes of the film had slid was set aside, even if lower, since these values are for the unfaulted film. The guest may be lower between the atoms, on top of the face, or where a neighbour has filled the site, none of which is sought here, and nor is any barrier.", "known_errors": ["Our check against measurements, mostly quoted ones, had only lone atoms in pure metals, with no halogen and only two on a lattice site. It added the interstitials' zero-point energies. For the deepest H's energy against the enthalpy of solution in the bulk, in 14 cases (H), rev-vdW-DF2 was off by a mean 0.11 eV (24% of their mean size), and by 21% in the changes between them, which met our mark. The first figure is 42% in RPBE, 52% in BEEF-vdW and 23% in r²SCAN+rVV10. For the face's state against the deepest, beside the enthalpy of segregation, in 15 cases (C, S, Si and H), rev-vdW-DF2 was off by a mean 0.29 eV (23% of their mean size), and by 56% in the changes between them, which missed our mark. The first figure is 25% in RPBE, 25% in BEEF-vdW and 30% in r²SCAN+rVV10. Those on a lattice site were off by 0.70 eV (50%) and 0.75 eV (79%), against measurements that we had marked beforehand as weak.", "In random samples, the differences between a case's states and tops moved by a mean 0.01 eV (1% of their mean size) and at most 0.10 eV, in 174 cases, with two more k-points each way in rev-vdW-DF2. Lone atoms' formation energies then moved by a mean 0.01 eV (1% of their mean size) and at most 0.14 eV, in 171 cases. The Bader charges' grid wasn't tested.", "Our DFT code, a second code with its own datasets, differed on the energies between states and tops by a mean 0.02 eV (1% of their mean size) and at most 0.14 eV, in 122 cases, and in r²SCAN+rVV10 by a mean 0.02 eV (1% of their mean size) and at most 0.15 eV, in 122 cases. It didn't repeat the formation energies.", "On lattice sites, a larger slab moved those differences in rev-vdW-DF2 by a mean 0.11 eV (13% of their mean size) and at most 0.53 eV, in 18 cases, and the formation energies by a mean 0.09 eV (5% of their mean size) and at most 0.59 eV, in 20 cases.", "Between the atoms, a larger slab moved those differences in rev-vdW-DF2 by a mean 0.08 eV (4% of their mean size) and at most 0.37 eV, in 9 cases, and the formation energies by a mean 0.05 eV (4% of their mean size) and at most 0.20 eV, in 9 cases.", "With three times the starts, on the same potential, 1 of 119 states and 1 of 15 tops were new or over 0.05 eV lower."], "sites": [{"site_under_the_outermost_atoms_Å": 0.0, "the_guest_lies": "in the site", "formation_energy_eV": {"rev-vdW-DF2": 0.91, "RPBE": 0.92, "BEEF-vdW": 0.92, "r²SCAN+rVV10": 0.97, "range": "0.06 eV, 6% of their mean size", "signs": "agree"}, "energy_over_that_at_4.6_Å_eV": {"rev-vdW-DF2": 0.11, "RPBE": 0.08, "BEEF-vdW": 0.07, "r²SCAN+rVV10": 0.14, "range": "0.07 eV, of values near zero", "signs": "agree"}, "in_rev-vdW-DF2": {"move_off_the_site_Å": 0.14, "height_over_the_clean_face's_outermost_atoms_Å": -0.13, "nearest_neighbours_Å": {"Si": [2.55, 2.71, 2.71, 2.99, 3.02], "Ti": [2.56, 2.63, 2.7, 2.86]}, "bader_charge_e": 0.61, "largest_move_of_a_film_atom_Å": 0.15, "it_and_its_neighbours_Å": "Ti 0.00 0.00 -0.13; Si 1.41 -2.09 -0.48; Ti -1.33 -2.12 -0.63; Ti 0.82 2.44 -0.64; Ti -1.34 0.67 -2.38; Si 1.44 0.65 -2.32; Si -2.70 -0.03 0.06; Ti 2.86 0.02 -0.04; Si 0.09 -1.42 -2.75; Si -1.87 2.33 -0.53"}}, {"site_under_the_outermost_atoms_Å": 0.5, "the_guest_lies": "in the site", "formation_energy_eV": {"rev-vdW-DF2": -0.09, "RPBE": -0.1, "BEEF-vdW": -0.1, "r²SCAN+rVV10": -0.18, "range": "0.09 eV, 77% of their mean size", "signs": "agree"}, "energy_over_that_at_4.6_Å_eV": {"rev-vdW-DF2": -0.9, "RPBE": -0.94, "BEEF-vdW": -0.95, "r²SCAN+rVV10": -1.02, "range": "0.12 eV, 13% of their mean size", "signs": "agree"}, "in_rev-vdW-DF2": {"move_off_the_site_Å": 0.3, "height_over_the_clean_face's_outermost_atoms_Å": -0.43, "nearest_neighbours_Å": {"Si": [2.52, 2.66, 2.68, 2.89, 2.94, 2.95], "Ti": [2.69, 2.74, 2.87, 3.0]}, "bader_charge_e": 0.93, "largest_move_of_a_film_atom_Å": 0.25, "it_and_its_neighbours_Å": "Ti 0.00 0.00 -0.43; Si -0.44 -2.43 0.07; Si 1.50 2.15 0.01; Si -2.67 0.22 -0.51; Ti 0.88 -1.66 -2.35; Ti -1.36 2.34 -0.01; Ti -1.23 0.77 -2.91; Si 1.50 0.75 -2.78; Si 2.02 -2.08 0.03; Si -1.78 -1.60 -2.15; Ti 2.99 0.12 -0.60"}}, {"site_under_the_outermost_atoms_Å": 2.8, "the_guest_lies": "in the site", "formation_energy_eV": {"rev-vdW-DF2": 0.55, "RPBE": 0.55, "BEEF-vdW": 0.57, "r²SCAN+rVV10": 0.52, "range": "0.05 eV, 9% of their mean size", "signs": "agree"}, "energy_over_that_at_4.6_Å_eV": {"rev-vdW-DF2": -0.25, "RPBE": -0.29, "BEEF-vdW": -0.28, "r²SCAN+rVV10": -0.31, "range": "0.06 eV, 21% of their mean size", "signs": "agree"}, "in_rev-vdW-DF2": {"move_off_the_site_Å": 0.21, "height_over_the_clean_face's_outermost_atoms_Å": -2.95, "nearest_neighbours_Å": {"Si": [2.6, 2.61, 2.68, 2.7, 2.7, 3.02, 3.06, 3.13], "Ti": [2.63, 2.65, 2.72, 2.8, 2.91]}, "bader_charge_e": 0.88, "largest_move_of_a_film_atom_Å": 0.19, "it_and_its_neighbours_Å": "Ti 0.00 0.00 -2.95; Si 1.46 2.04 -2.27; Si -0.62 -2.45 -2.29; Ti -1.36 2.14 -2.22; Ti 0.82 -1.89 -4.62; Si -2.68 0.01 -2.86; Si 1.33 -0.64 -0.68; Si 1.45 0.52 -5.16; Ti -1.33 0.60 -5.24; Ti -1.32 -0.70 -0.58; Ti 2.91 -0.04 -2.83; Si 0.09 2.58 -4.51; Si -1.91 -1.78 -4.53; Si 0.08 1.38 -0.14"}}, {"site_under_the_outermost_atoms_Å": 4.6, "the_guest_lies": "in the site", "formation_energy_eV": {"rev-vdW-DF2": 0.81, "RPBE": 0.84, "BEEF-vdW": 0.85, "r²SCAN+rVV10": 0.83, "range": "0.04 eV, 5% of their mean size", "signs": "agree"}, "in_rev-vdW-DF2": {"move_off_the_site_Å": 0.11, "height_over_the_clean_face's_outermost_atoms_Å": -4.68, "nearest_neighbours_Å": {"Ti": [2.59, 2.6, 2.76, 2.85, 2.86], "Si": [2.61, 2.62, 2.71, 2.72, 2.75, 3.06, 3.11]}, "bader_charge_e": 0.85, "largest_move_of_a_film_atom_Å": 0.11, "it_and_its_neighbours_Å": "Ti 0.00 0.00 -4.68; Ti 0.76 2.43 -5.17; Ti -1.36 -2.15 -5.19; Si 1.43 -2.13 -5.16; Si -0.67 1.77 -2.86; Si 1.39 0.65 -6.91; Si -2.72 -0.05 -4.60; Si 1.33 -0.65 -2.36; Ti -1.38 0.63 -6.99; Ti 2.85 -0.04 -4.59; Ti -1.40 -0.62 -2.26; Si -1.97 2.30 -5.13; Si 0.06 -1.45 -7.43"}}], "run_times": ["rev-vdW-DF2 single points on a crystal at several volumes in VASP, 3 runs (2 to 6 atoms): 395 to 784 s each on 16 vCPUs (AMD EPYC).", "RPBE single points on a crystal at several volumes in VASP, 3 runs (2 to 6 atoms): 23 to 281 s each on 16 vCPUs (AMD EPYC).", "BEEF-vdW single points on a crystal at several volumes in VASP, 3 runs (2 to 6 atoms): 395 to 917 s each on 16 vCPUs (AMD EPYC).", "r²SCAN+rVV10 single points on a crystal at several volumes in VASP, 3 runs (2 to 6 atoms): 160 to 1,004 s each on 16 vCPUs (AMD EPYC).", "a search with the learned potential PET-MAD, 5 runs (60 atoms): 58 to 71 s each on 16 vCPUs (AMD EPYC).", "rev-vdW-DF2 relaxation of a slab in VASP, with the learned potential PET-MAD choosing the steps, 6 runs (60 atoms): 644 to 1,246 s each on 16 vCPUs (AMD EPYC, Intel Xeon).", "rev-vdW-DF2 single point on a slab in VASP, with Bader's charges by critic2, 5 runs (60 atoms): 597 to 2,218 s each on 16 vCPUs (AMD EPYC, Intel Xeon).", "RPBE, BEEF-vdW and r²SCAN+rVV10 single points on a slab in VASP, 5 runs (60 atoms): 2,307 to 5,039 s each on 16 vCPUs (AMD EPYC, Intel Xeon).", "rev-vdW-DF2 test for spin in VASP, 5 runs (60 atoms): 1,288 to 4,485 s each on 16 vCPUs (AMD EPYC, Intel Xeon)."]}